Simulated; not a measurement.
{"property": "formation energy and charge levels of a defect in a 2D semiconductor or insulator", "host": "monolayer h-BN (honeycomb)", "formula": "BN", "defect": "an adatom of Ba", "symbol": "Ba_ad", "series": ["Adatoms on monolayer h-BN, with what is put in changing", "Monolayers with Ba as an adatom, with the host changing"], "method": "Plane-wave PAW DFT in our DFT code, on a free-standing monolayer that repeats only in its plane, with no symmetry and no vibrations. r²SCAN+rVV10 made 86 rough relaxations in a cell of 50 sites at one k-point, from different sites, remade bonds, random moves and net spins, and from the lowest neutral shapes among 120 relaxations in a learned potential. The search had no starts from the learned potential PET-MAD. In 3,051 other cases its starts gave a neutral form over 0.1 eV (4% of a typical gap) below the other first starts' in 1.0%, and such a form of another defect in 2.4%. That test covered only neutral states. r²SCAN+rVV10 relaxed the lowest few at each charge in the main cell of 162 sites at Γ, and HSE06, which has no dispersion here, relaxed the lowest few of those, and each charge's shape at the next. r²SCAN+rVV10 also tried HSE06's lowest. rev-vdW-DF2 relaxed only r²SCAN+rVV10's lowest, or failing that HSE06's. Each of these three functionals has its own lattice, which is held. Forces were brought under 0.025 eV/Å. The charges from −2 to +2 were tried. The screened hybrid is a single point on HSE06's structure. It is r²SCAN with a share of exact exchange that follows the sheet's calculated screening, from 18% at short range to 100% at long range. Spin–orbit coupling is only in the values that name it, which are single points with any moment along the normal. Each listed charge's lowest state in the main cell was tested by our DFT code's search for lower electronic states. A charged cell is corrected to a lone defect by our own form of the dielectric-slab correction (after Komsa and others, Phys. Rev. X 4, 031044), with r²SCAN+rVV10's static polarisabilities and the far atoms' potentials.", "lab_check_and_known_error": "This kind missed its lab check for levels, sites and ionisation energies, and passed it for the type of doping. The levels were measured by tunnelling in Mo and W dichalcogenides on substrates, while these sheets are free, and are themselves uncertain by 0.1 to 0.35 eV. With spin–orbit shifts added, HSE06's one-electron levels missed 21 measured depths by 0.30 eV on average (14% of the gap, against a mark of 10%), mostly by being shallower, and ordered 87% of clearly different pairs rightly. Its charge transition levels missed 12 by 0.29 eV (15%), the screened hybrid's by 0.27 (14%), and both ordered only 55% rightly. HSE06 had the measured type of doping in 24 of 26 cases, and the site, shape or spin in 10 of 14, some of them measured on thicker crystals, and two hosts' ionisation energies missed by 3% on average. Before doubtful measurements were set aside those were 25 of 29, 10 of 15 and, for three hosts, 6%. No formation energy was checked against a measurement. In r²SCAN+rVV10, and mostly in Mo and W dichalcogenides, a cell about twice as large moved formation energies and levels by 0.02 eV on average (under 1% of the mean energy or gap), though a shallow carrier's can move by 0.2. In that functional VASP repeated 49 formation energies to 0.02 eV on average (0.7% of their mean size), and 99 levels to under 0.01 eV (0.3% of the gap). In 59 cases from across this kind, a search with three times the starts found an HSE06 state that was over 0.1 eV lower (4% of a typical gap) at 10 of 195 charges, by up to 0.85 eV, though at none in a Mo or W dichalcogenide.", "definitions": "A defect counts as named while its guests stay near their sites and no other atom leaves its own by most of a bond. Other defects of the same atoms, such as swaps, weren't searched in full. Charge transition levels are thermodynamic, between the lowest shapes and spins found at each charge, and include the weakly screened energy of charging a sheet in vacuum. Of the band gaps, only the screened hybrid's and G₀W₀'s have that energy too, so a level just beyond another method's edge (a negative depth) can be inside a free sheet's gap. The screened hybrid's depths can be a few tenths of an eV too large, as its gap is mostly wider than G₀W₀'s and lacks spin–orbit coupling. A substrate or a dielectric would narrow the gap, and make donors and acceptors shallower. A carrier spreads over the cell if its mean weight on the outer half of the atoms is over 60% of that on all. A charge that is only such a carrier isn't counted, and a method that doesn't hold a charge has no value for its levels. A defect that is positive at mid-gap acts as a donor, and one that is negative as an acceptor, while a neutral one may still be a deep trap. There two charges are given where a level lies within 0.1 eV, and a neutral defect's spread carrier counts as given up. The screening length is 2π times the in-plane polarisability. One-electron levels are Kohn–Sham eigenvalues above that method's valence band, aligned by the far atoms with no charge correction. They're among the ten bands on either side of the last filled one, less those that spread over the cell. Without spin or spin–orbit coupling each holds two electrons. HSE06's solid reservoirs have r²SCAN+rVV10's cells, which are scaled to its own minimum unless they hold layers, chains or molecules. In a limit that is rich in one of the host's elements, the monolayer sets the other's, and no further compound is considered. A method in which the monolayer is unstable against its elements has no such limits. Heights count from the bent sheet, and nearest atoms are in Å from the defect's middle, with z along the normal. Moments are Hirshfeld's. A small v is a vacancy.", "notes": ["The bottom of this sheet's conduction band is a weakly bound state near the vacuum level, so depths from it are less sure.", "Ba_ad(0) is counted, in r²SCAN+rVV10 and the runs that start from it, with another shape. There: One Ba lies 2.90 Å from the sheet's middle plane, in line with a site of B along the normal, with 1 B at 2.98 Å and 3 N at 3.21 (×2) and 3.25 Å.", "Ba_ad(-1) is counted, in r²SCAN+rVV10 and the runs that start from it, with another shape. There: One Ba lies 2.90 Å from the sheet's middle plane, with 3 B at 2.92 and 3.38 (×2) Å and 3 N at 3.13 (×2) and 3.42 Å. The sheet bends by 0.3 Å across the cell.", "At the charge -2, HSE06 didn't hold a further electron at the defect."], "host_values": {"lattice_constants_Å": {"HSE06": [2.495], "r²SCAN+rVV10": [2.499], "rev-vdW-DF2": [2.509]}, "bonds_in_HSE06_Å": {"B–N": [1.44]}, "band_gap_eV": {"HSE06": 5.67, "screened hybrid": 7.72, "r²SCAN+rVV10": 5.21, "rev-vdW-DF2": 4.36, "r²SCAN+rVV10 with spin–orbit coupling": 5.21, "G₀W₀ from r²SCAN, on HSE06's structure": 7.34}, "valence_band_from_the_vacuum_eV": {"HSE06": -6.57, "screened hybrid": -7.85, "r²SCAN+rVV10": -6.04, "rev-vdW-DF2": -5.97, "r²SCAN+rVV10 with spin–orbit coupling": -6.04}, "static_screening_length_in_r²SCAN+rVV10_Å": 8.6, "formation_energy_eV_per_formula_unit": {"HSE06": -2.67, "r²SCAN+rVV10": -2.69, "rev-vdW-DF2": -2.55}}, "formation_energy_when_neutral_eV": {"caution": "Some of these results are doubtful; see the notes after them.", "from bcc Ba": {"HSE06": 1.73, "r²SCAN+rVV10": 1.74, "rev-vdW-DF2": 1.56}, "notes_on_the_results": {"caution": ["At the charge 0, r²SCAN+rVV10 has another shape or spin than HSE06, and rev-vdW-DF2 starts from that."]}}, "energy_released_as_the_free_neutral_atom_joins_the_sheet_eV": {"HSE06": 0.03, "r²SCAN+rVV10": 0.44, "rev-vdW-DF2": 0.35}, "charge_with_the_Fermi_level_at_mid_gap": {"HSE06": "+1 or 0", "screened hybrid": "+1", "r²SCAN+rVV10": "+1 or 0", "rev-vdW-DF2": "+1 or 0"}, "charges_stable_within_the_gap": {"HSE06": [2, 1, 0], "screened hybrid": [2, 1, 0, -1]}, "charge_transition_levels": [{"transition": "(+2/+1)", "from_the_vacuum_eV": {"HSE06": -6.29, "screened hybrid": -6.38, "r²SCAN+rVV10": -6.28, "rev-vdW-DF2": -6.53, "r²SCAN+rVV10 with spin–orbit coupling": -6.28}, "above_the_valence_band_eV": {"HSE06": 0.28, "screened hybrid": 1.47, "r²SCAN+rVV10": -0.24, "rev-vdW-DF2": -0.56, "r²SCAN+rVV10 with spin–orbit coupling": -0.24}, "below_the_conduction_band_eV": {"HSE06": 5.39, "screened hybrid": 6.25, "r²SCAN+rVV10": 5.44, "rev-vdW-DF2": 4.92, "r²SCAN+rVV10 with spin–orbit coupling": 5.44}}, {"transition": "(+1/0)", "caution": "Some of these results are doubtful; see the notes after them.", "from_the_vacuum_eV": {"HSE06": -3.67, "screened hybrid": -3.49, "r²SCAN+rVV10": -3.49, "rev-vdW-DF2": -3.83, "r²SCAN+rVV10 with spin–orbit coupling": -3.42}, "above_the_valence_band_eV": {"HSE06": 2.9, "screened hybrid": 4.36, "r²SCAN+rVV10": 2.55, "rev-vdW-DF2": 2.14, "r²SCAN+rVV10 with spin–orbit coupling": 2.62}, "below_the_conduction_band_eV": {"HSE06": 2.77, "screened hybrid": 3.36, "r²SCAN+rVV10": 2.65, "rev-vdW-DF2": 2.22, "r²SCAN+rVV10 with spin–orbit coupling": 2.58}, "notes_on_the_results": {"caution": ["At the charge 0, r²SCAN+rVV10 has another shape or spin than HSE06, and rev-vdW-DF2 starts from that."]}}, {"transition": "(0/-1)", "caution": "Some of these results are doubtful; see the notes after them.", "from_the_vacuum_eV": {"HSE06": -0.62, "screened hybrid": -0.71, "r²SCAN+rVV10": -0.77, "rev-vdW-DF2": -1.11, "r²SCAN+rVV10 with spin–orbit coupling": -0.84}, "above_the_valence_band_eV": {"HSE06": 5.95, "screened hybrid": 7.14, "r²SCAN+rVV10": 5.27, "rev-vdW-DF2": 4.87, "r²SCAN+rVV10 with spin–orbit coupling": 5.2}, "below_the_conduction_band_eV": {"HSE06": -0.28, "screened hybrid": 0.58, "r²SCAN+rVV10": -0.06, "rev-vdW-DF2": -0.5, "r²SCAN+rVV10 with spin–orbit coupling": 0.0}, "notes_on_the_results": {"caution": ["In HSE06, the screened hybrid, r²SCAN+rVV10, rev-vdW-DF2 and r²SCAN+rVV10 with spin–orbit coupling electrons reach far into the cell's vacuum, so that state may not be bound. At the charge 0, r²SCAN+rVV10 has another shape or spin than HSE06, and rev-vdW-DF2 starts from that. At the charge -1, r²SCAN+rVV10 has another shape or spin than HSE06, and rev-vdW-DF2 starts from that."]}}], "agreement_of_the_methods": "HSE06, r²SCAN+rVV10 and rev-vdW-DF2 agree on the sign of the formation energy from the elements, and span 0.18 eV, or 10% of the largest. HSE06, screened hybrid, r²SCAN+rVV10 and rev-vdW-DF2 agree on its charge at mid-gap, though a level lies close to there. From the vacuum, the 4 functionals' (+2/+1) levels span 0.25 eV, or 4% of HSE06's gap. From the vacuum, the 4 functionals' (+1/0) levels span 0.34 eV, or 6% of HSE06's gap. From the vacuum, the 4 functionals' (0/-1) levels span 0.49 eV, or 9% of HSE06's gap.", "states": [{"charge": 2, "method": "HSE06", "net_spin_μB": 0, "structure": "One Ba lies 2.51 Å from the sheet's middle plane, in a hollow, with 3 N at 2.83 Å and 3 B at 2.96 Å. The sheet bends by 0.2 Å across the cell.", "Bader_charges_e": ["Ba +1.70"], "one_electron_levels_in_the_gap_eV": {"HSE06": ["2.27: empty, 71% on Ba, 16% on N, 13% on B", "2.45 (×2): empty, 72% on Ba, 15% on B, 13% on N", "3.20: empty, 88% on Ba, 7% on N, 5% on B", "3.26 (×2): empty, 85% on Ba, 10% on N, 5% on B", "4.77 (×2): empty, 35% on B, 35% on Ba, 30% on N", "4.95 (×2): empty, 52% on B, 26% on N, 21% on Ba"], "r²SCAN+rVV10 with spin–orbit coupling": ["1.80 (×2): empty", "1.86 (×2): empty", "1.90 (×2): empty", "2.79 (×2): empty", "2.84 (×2): empty", "3.11 (×2): empty", "4.18 (×4): empty", "4.29 (×2): empty", "4.36 (×2): empty"]}, "charge_correction_eV": 4.1, "nearest_atoms": ["Ba 0.00 0.00 2.65", "N 0.00 -1.43 0.21", "N 1.25 0.72 0.21", "N -1.24 0.72 0.21", "B -1.27 -0.73 0.09", "B 1.27 -0.73 0.09", "B 0.00 1.47 0.09"]}, {"charge": 1, "method": "HSE06", "net_spin_μB": 1, "structure": "One Ba lies 2.77 Å from the sheet's middle plane, in a hollow, with 3 N at 3.07 Å and 3 B at 3.16 Å.", "largest_moments_μB": ["Ba 0.83"], "Bader_charges_e": ["Ba +0.96"], "one_electron_levels_in_the_gap_eV": {"HSE06": ["2.54: up, filled, 76% on Ba, 13% on N, 11% on B", "3.80 (×2): up, empty, 72% on Ba, 16% on B, 12% on N", "4.36 (×3): up, empty, 85% on Ba, 8% on N, 7% on B", "5.15 (×2): up, empty, 38% on Ba, 31% on B, 31% on N", "3.71: down, empty, 69% on Ba, 16% on N, 15% on B", "4.21 (×2): down, empty, 63% on Ba, 22% on B, 15% on N", "4.66: down, empty, 79% on Ba, 11% on B, 9% on N", "4.82 (×2): down, empty, 84% on Ba, 9% on N, 7% on B", "5.56 (×2): down, empty, 37% on N, 35% on B, 28% on Ba"], "r²SCAN+rVV10 with spin–orbit coupling": ["2.13: filled", "3.03: empty", "3.11: empty", "3.40: empty", "3.60: empty", "3.73 (×2): empty", "3.80: empty", "3.87: empty", "4.24: empty", "4.31: empty", "4.42: empty", "4.52: empty", "4.60: empty", "4.91: empty", "4.98 (×3): empty", "5.09 (×3): empty"]}, "charge_correction_eV": 1.02, "nearest_atoms": ["Ba 0.00 0.00 2.83", "N 1.24 0.72 0.11", "N -1.25 0.72 0.11", "N 0.00 -1.44 0.11", "B 1.26 -0.73 0.03", "B 0.00 1.46 0.03", "B -1.27 -0.73 0.03"], "next_states_found": [{"higher_by_eV": {"HSE06": 0.01}, "net_spin_μB": 1, "structure": "One Ba lies 2.73 Å from the sheet's middle plane, in line with a site of B along the normal, with 1 B at 2.81 Å and 3 N at 3.05 Å."}]}, {"charge": 0, "method": "HSE06", "net_spin_μB": 0, "structure": "One Ba lies 4.62 Å from the sheet's middle plane, with 2 B at 4.66 and 5.00 Å and 2 N at 4.76 and 4.81 Å. No covalent bond's length joins the Ba to the sheet.", "Bader_charges_e": ["Ba +0.09"], "one_electron_levels_in_the_gap_eV": {"HSE06": ["3.26: filled, 87% on Ba, 7% on N, 6% on B", "5.03 (×5): empty, 91% on Ba", "5.37 (×2): empty, 68% on Ba, 16% on B, 16% on N", "5.45: empty, 55% on Ba, 23% on N, 22% on B"], "r²SCAN+rVV10 with spin–orbit coupling": ["3.52 (×2): filled", "4.54 (×2): empty", "4.62 (×2): empty", "4.68 (×2): empty", "4.97 (×2): empty", "5.01 (×2): empty"]}, "nearest_atoms": ["Ba 0.00 0.00 4.59", "B 0.49 -0.39 -0.03", "N 0.49 1.06 -0.03", "N -0.76 -1.11 -0.03", "B -0.76 1.78 -0.02", "B -2.01 -0.39 -0.02", "N 1.74 -1.11 -0.04"], "next_states_found": [{"higher_by_eV": {"HSE06": 0.48}, "net_spin_μB": 2, "structure": "One Ba lies 2.78 Å from the sheet's middle plane, in a hollow, with 3 B at 2.90 and 3.26 (×2) Å and 3 N at 3.04 (×2) and 3.29 Å. The sheet bends by 0.2 Å across the cell."}]}, {"charge": -1, "method": "HSE06", "net_spin_μB": 1, "structure": "One Ba lies 3.18 Å from the sheet's middle plane, bridging two atoms, with 1 B at 3.03 Å and 1 N at 3.16 Å. The sheet bends by 0.4 Å across the cell.", "largest_moments_μB": ["Ba 0.34", "B 0.29"], "Bader_charges_e": ["Ba -0.12"], "one_electron_levels_in_the_gap_eV": {"HSE06": ["0.17 (×2): up, filled, 88% on N, 12% on B", "4.46: up, filled, 45% on Ba, 35% on B, 20% on N", "4.75: up, filled, 58% on Ba, 26% on B, 16% on N", "0.16: down, filled, 88% on N, 12% on B", "0.20: down, filled, 88% on N, 12% on B", "4.68: down, filled, 76% on Ba, 12% on B, 12% on N"], "r²SCAN+rVV10 with spin–orbit coupling": ["0.13: filled", "4.06: filled", "4.24: filled", "4.34: filled", "5.19: empty"]}, "charge_correction_eV": 1.15, "nearest_atoms": ["Ba 0.00 0.00 3.50", "B -0.72 0.43 0.59", "N 0.56 -0.31 0.41", "B 0.55 -1.74 0.27", "B 1.79 0.41 0.27", "N -1.97 -0.31 0.32", "N -0.71 1.88 0.32"]}], "lowest_neutral_shapes_of_the_search": [{"method": "r²SCAN+rVV10, roughly, in the small cell", "above_the_lowest_eV": 0.0, "net_spin_μB": 0, "structure": "One Ba lies 2.83 Å from the sheet's middle plane, in line with a site of B along the normal, with 1 B at 2.93 Å and 3 N at 3.15 Å."}, {"method": "r²SCAN+rVV10, roughly, in the small cell", "above_the_lowest_eV": 0.05, "net_spin_μB": 0, "structure": "One Ba lies 3.04 Å from the sheet's middle plane, in a hollow, with 3 N at 3.34 Å and 3 B at 3.39 Å."}, {"method": "r²SCAN+rVV10, roughly, in the small cell", "above_the_lowest_eV": 0.1, "net_spin_μB": 2, "structure": "One Ba lies 2.75 Å from the sheet's middle plane, in a hollow, with 3 B at 2.95 and 3.18 (×2) Å and 3 N at 3.04 (×2) and 3.15 Å."}], "run_times": ["r²SCAN+rVV10 single point in our DFT code (50 atoms): 9 s on 4 vCPUs (AMD EPYC).", "r²SCAN+rVV10 rough relaxations of the search, up to eight in turn, in our DFT code, 18 runs (51 atoms): 38 to 2,629 s each on 4 vCPUs (AMD EPYC 9755).", "relaxations with a learned potential, and not DFT (51 atoms): 6 s on one shared H100.", "r²SCAN+rVV10 single point in our DFT code, 6 runs (162 to 163 atoms): 28 to 664 s each on 16 vCPUs (AMD EPYC, AMD EPYC 9755, Intel Xeon 6975P-C).", "r²SCAN+rVV10 relaxation in our DFT code, 18 runs (163 atoms): 149 to 7,682 s each on 16 vCPUs (AMD EPYC 9755, Intel Xeon 6975P-C).", "HSE06 single point in our DFT code (162 atoms): 16 s on one H200.", "HSE06 relaxation in our DFT code, 18 runs (163 atoms): 14 to 180 s each on one H100.", "HSE06 search for a lower electronic state in our DFT code, 5 runs (163 atoms): 36 to 41 s each on one H100.", "r²SCAN+rVV10 search for a lower electronic state in our DFT code, 8 runs (163 atoms): 251 to 4,288 s each on 16 vCPUs (AMD EPYC 9755).", "screened hybrid single point in our DFT code (162 atoms): 33 s on one H200.", "screened hybrid single point with a search for a lower electronic state in our DFT code, 4 runs (163 atoms): 38 to 199 s each on one H100.", "rev-vdW-DF2 single point in our DFT code (162 atoms): 27 s on 16 vCPUs (AMD EPYC).", "rev-vdW-DF2 relaxation with a search for a lower electronic state in our DFT code, 4 runs (163 atoms): 143 to 751 s each on 16 vCPUs (AMD EPYC 9755).", "r²SCAN+rVV10 spin–orbit single point in our DFT code (162 atoms): 14 s on one H200.", "r²SCAN+rVV10 spin–orbit single point with a search for a lower electronic state in our DFT code, 4 runs (163 atoms): 12 to 57 s each on one H100."]}